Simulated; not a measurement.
{"formula": "Tl2NbOCl5", "space_group": "I4mm", "property": "effective masses", "method": {"name": "r²SCAN+rVV10 without spin–orbit coupling or phonons, as the bare bands' conductivity masses, averaged over each edge's carriers at 300 K", "program": "The DFT code and BoltzTraP2 26.3.1", "known_error": "In our tests against HSE06 with spin–orbit coupling, r²SCAN's mean masses were 8% off for the electrons of 12 semiconductors and 13% off for the holes of nine, which were mostly too light."}, "notes": ["A carrier's mass is the harmonic mean over directions.", "The distance to the next band is the least at one k-point, among the states within 0.1 eV of the edge.", "Spin–orbit coupling on its heavy atoms can change the masses markedly.", "Coordinates of k are in the reciprocal axes of the conventional cell.", "The remaining notes are on the crystal's structure and ground state.", "The gap of a halide in r²SCAN+rVV10 is typically 25 to 35% too narrow, by our tests."], "values": {"electron_mass_mₑ": 1.5, "electron_masses_by_direction_mₑ": {"in the ab plane": 1.1, "along c": 7.4}, "electron_density_of_states_mass_mₑ": 2.0, "effective_density_of_conduction_states_at_300_K_per_cm3": 7e+19, "conduction_bottom_at": "Γ", "distance_to_the_next_conduction_band_eV": 1.43, "hole_mass_mₑ": 2.4, "hole_masses_by_direction_mₑ": {"in the ab plane": 2.6, "along c": 2.0}, "hole_density_of_states_mass_mₑ": 3.8, "effective_density_of_valence_states_at_300_K_per_cm3": 1.8e+20, "valence_top_at": "zone-boundary point k = (0.5, 0.5, 0)", "distance_to_the_next_valence_band_eV": 0.04}, "structure": {"cell": {"a": 6.793, "c": 9.865}, "sites": [["Tl", "4b", 0, 0.5, 0], ["Nb", "2a", 0, 0, 0.2311], ["O", "2a", 0, 0, 0.0565], ["Cl", "2a", 0, 0, 0.498], ["Cl", "8c", 0.2494, 0.2494, 0.2578]], "relaxed_in": "r²SCAN+rVV10", "starting_structure": "a calculated one from the Alexandria database"}, "ground_state": {"method": "r²SCAN+rVV10", "program": "dft", "energy_above_hull_meV_per_atom": 29, "magnetic_order": "none"}, "run_times": {"this_property": ["r²SCAN+rVV10 single point with band energies (9 atoms, 75 k-points, bands at 30 k-points): 15 s on 4 vCPUs (Intel Xeon).", "r²SCAN+rVV10 single point with band energies, 4 runs (9 atoms, 75 k-points): from 8 s (bands at 170 k-points) to 33 s (bands at 320 k-points) on 16 vCPUs, summing to 73 s.", "BoltzTraP2, band interpolation and Boltzmann transport (9 atoms, 5 bands, 412 irreducible k-points): 4 s on 4 vCPUs (AMD EPYC).", "Together these used 21 vCPU-minutes."]}}